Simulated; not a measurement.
{"title": "PH₃(g) → PH₂* + H*, at the two atoms of one dimer (bare Ge and bare Ge) on otherwise H-covered Si(001)-2×1", "sort": "dissociative adsorption", "process": "epitaxy on Si from the vapour, or its doping, pretreatment or contamination", "equation": "PH₃(g) → PH₂* + H*", "surface": "H-covered Si(001)-2×1: rows of dimers, eight to a cell. Each dangling bond bears H, except at the reacting site. The site is the two atoms of one dimer (Ge and Ge), which are bare. What it costs to uncover a site isn't counted. In the equation, * marks a group on the surface.", "molecules": ["phosphine"], "series": [{"series": "dissociative adsorption, as the site's atoms change (reaction: PH₃(g) → PH₂* + H*; crystal: Si; face: (001)-2×1; cover of the other sites: H; site: the two atoms of one dimer)", "what_changes": "the site's atoms", "here": "at the two atoms of one dimer (bare Ge and bare Ge)"}, {"series": "dissociative adsorption, as the reaction changes (crystal: Si; face: (001)-2×1; cover of the other sites: H; at the two atoms of one dimer (bare Ge and bare Ge))", "what_changes": "the reaction", "here": "PH₃(g) → PH₂* + H*"}, {"series": "dissociative adsorption, as the cover of the other sites changes (reaction: PH₃(g) → PH₂* + H*; crystal: Si; face: (001)-2×1; at the two atoms of one dimer (bare Ge and bare Ge))", "what_changes": "the cover of the other sites", "here": "H"}, {"series": "dissociative adsorption, as the face changes (reaction: PH₃(g) → PH₂* + H*; crystal: Si; cover of the other sites: H; site's atoms: Ge and Ge)", "what_changes": "the face", "here": "(001)-2×1, at the two atoms of one dimer (bare Ge and bare Ge)"}], "method": {"slab": "The slab has 7 atomic layers, and was built at the bulk's r²SCAN+rVV10 lattice constants. Its lowest two layers are held, as is the underside's ending of H. The top's reconstruction and cover were chosen, and weren't tested against others. For this record DFT relaxed all but the 64 held atoms of the slab's 158 (Ge₂Si₁₁₀H₄₆), in a periodic cell of 15.37 by 15.37 Å at 90° (2.36 nm²) that is 27.5 Å high.", "dft": "Plane-wave PAW DFT in our DFT code, with a cutoff of 510 eV (around which the plane waves fade out), the single k-point (0.25, 0.25), Gaussian smearing of 0.02 eV and a dipole correction. Each gas is one molecule in a box, at the same cutoff. Structures were converged on r²SCAN+rVV10's own forces, to 0.03 eV/Å unless a doubt says otherwise, by our optimiser, in which a learned potential only chooses the next point. Each energy is then a single point with a search for lower electronic states, magnetic ones included. The values in HSE06-D3(BJ), rev-vdW-DF2, RPBE and ωB97M-V are such single points on r²SCAN+rVV10's structures, and not those methods' own minima or saddles. RPBE has no dispersion term, so can put a state that dispersion binds, as it does a large adsorbed molecule, far too high.", "search": "Paths were searched with the potential PET-MAD (PET-MAD-S 1.6, learned from r²SCAN without spin), with D3(BJ) added. From 2 choices of reacting atoms it relaxed 110 poses with the bonds half made, tried to climb from 16 of them to saddles, and drove the bonds from 10 other starts, and found 24 paths, repeats included. 3 of the lowest paths were then tried in DFT. The record gives one that runs downhill from the gas if there is one, and otherwise the lowest, preferring those without side reactions. Each saddle has a negative curvature in DFT, and was followed down on both sides. A lower path, or another reaction altogether, may exist. Any barrier between the gas and the path's start wasn't searched for in DFT.", "clusters": "A value “on a cluster” is the slab's in ωB97M-V, plus the named method's less ωB97M-V's on H15Ge2PSi7, which is cut from each structure around the reacting atoms, with H on its 12 cut bonds. A gas is its own cluster. Those runs are our DFT code's, all-electron and scalar-relativistic, with the functionals in x2c-TZVPPall with added diffuse functions, and with no counterpoise correction. CCSD(T) is on restricted Hartree–Fock orbitals, with a frozen core and frozen natural orbitals, in x2c-TZVPPall, and MP2 adds the step to x2c-QZVPPall with diffuse functions, without extrapolating. Whatever the cluster leaves out, such as most of a molecule's binding by dispersion, stays the hybrid's. As a test of the cut, the change from r²SCAN+rVV10 to ωB97M-V in the barrier differs by 0.00 eV between cluster and slab, or 0% of that value.", "zero_point_terms": "They are harmonic, from the vibrations of 10 atoms at and around the reacting bonds, with all the others held. Each is for r²SCAN+rVV10's own states, and needn't suit a method whose value is between others.", "warnings": "The optimiser's points go through the program's interface for dynamics, which can warn of a trajectory's energy whenever the search jumps to an unrelated structure. A real change of electronic state at a given structure shows against its single point, and is then listed as a doubt."}, "known_errors": ["This sort of step missed our check against measurements. Against 3 measured activation energies of hydrides' and HCl's sticking on Si(001) and Ge(001), with zero-point terms added and the lowest of our mechanisms for each, r²SCAN+rVV10 was off by 0.33 eV on average (98% of their mean size), and too low in each. On the same structures the error was 0.26 eV (77%) in HSE06-D3(BJ), 0.21 eV (62%) in rev-vdW-DF2, 0.19 eV (57%) in RPBE. An apparent activation energy of sticking is only a rough measure of the saddle's energy from the gas.", "In 94 random steps of this kind, a second search with two to four times the tries found a path more than 0.1 eV lower, or one with no barrier, in 6, where barriers averaged 1.0 eV. Six slower ones hadn't ended, and neither search can find a mechanism that wasn't among its routes.", "On our structures, mostly of non-metals, VASP's single points repeated 133 of r²SCAN+rVV10's barriers to 0.008 eV on average (1% of their mean size), and 159 reaction energies to 0.012 eV (1%). A finer k-mesh moved such values by under 0.01 eV on average (under 1%), and by 0.17 eV at most.", "Energies are electronic ones, extrapolated to no smearing, with no zero-point, thermal or entropy terms and no spin–orbit coupling. They hold for this slab and coverage, and the slab's size wasn't varied for this case."], "reacting_bonds": {"site_and_mechanism": "PH₂ goes to a surface Ge atom and H to the other", "bonds_to_form": ["P159–Ge11", "H160–Ge12"], "bonds_to_break": ["P159–H160"]}, "outcome": "One saddle was found on the path.", "values": [{"quantity": "barrier", "definition": "The energy of the saddle less that of the path's start.", "eV": {"r²SCAN+rVV10": 0.74, "CCSD(T) on a cluster": 0.91, "HSE06-D3(BJ)": 0.84, "rev-vdW-DF2": 0.79, "RPBE": 0.79, "ωB97M-V": 1.05}, "agreement": "The slab's 4 methods with dispersion span 0.31 eV, or 42% of r²SCAN+rVV10's value.", "zero_point_term_to_add_eV": {"r²SCAN+rVV10": -0.1}}, {"quantity": "saddle's energy from the gas", "definition": "The energy of the saddle less that of the reactants apart. It's negative where the saddle lies below the gas's level.", "eV": {"r²SCAN+rVV10": -0.24, "CCSD(T) on a cluster": -0.04, "HSE06-D3(BJ)": -0.26, "rev-vdW-DF2": -0.07, "RPBE": 0.36, "ωB97M-V": 0.07}, "agreement": "The slab's 4 methods with dispersion disagree on the sign, and span 0.33 eV, or 138% of r²SCAN+rVV10's value. RPBE, without dispersion, has the opposite sign to r²SCAN+rVV10.", "zero_point_term_to_add_eV": {"r²SCAN+rVV10": -0.01}}, {"quantity": "reverse barrier", "definition": "The energy of the saddle less that of the path's end.", "eV": {"r²SCAN+rVV10": 1.61, "CCSD(T) on a cluster": 1.86, "HSE06-D3(BJ)": 1.65, "rev-vdW-DF2": 1.47, "RPBE": 1.5, "ωB97M-V": 2.0}, "agreement": "The slab's 4 methods with dispersion span 0.53 eV, or 33% of r²SCAN+rVV10's value.", "zero_point_term_to_add_eV": {"r²SCAN+rVV10": -0.06}}, {"quantity": "adsorption energy", "definition": "The energy of the path's start less that of the reactants apart. It's negative where the gas binds. In that state Ge11–P159 formed already, though none of the step's bonds has parted. Only places near the reacting sites were searched.", "eV": {"r²SCAN+rVV10": -0.98, "CCSD(T) on a cluster": -0.96, "HSE06-D3(BJ)": -1.1, "rev-vdW-DF2": -0.85, "RPBE": -0.43, "ωB97M-V": -0.98}, "agreement": "The slab's 4 methods with dispersion agree on the sign, and span 0.25 eV, or 26% of r²SCAN+rVV10's value. RPBE, without dispersion, has the same sign as r²SCAN+rVV10.", "zero_point_term_to_add_eV": {"r²SCAN+rVV10": 0.09}}, {"quantity": "reaction energy", "definition": "The energy of the path's end less that of the reactants apart. It's negative where the step releases energy. The product is the minimum in which this path ends, and may not be the lowest.", "eV": {"r²SCAN+rVV10": -1.84, "CCSD(T) on a cluster": -1.9, "HSE06-D3(BJ)": -1.92, "rev-vdW-DF2": -1.53, "RPBE": -1.15, "ωB97M-V": -1.93}, "agreement": "The slab's 4 methods with dispersion agree on the sign, and span 0.40 eV, or 22% of r²SCAN+rVV10's value. RPBE, without dispersion, has the same sign as r²SCAN+rVV10.", "zero_point_term_to_add_eV": {"r²SCAN+rVV10": 0.04}}], "rate_constants": {"about": "log₁₀ of rates in s⁻¹ over one saddle at one site, by harmonic transition-state theory. Each takes its method's energies, and r²SCAN+rVV10's quantum vibrations of the atoms that the zero-point terms cover, with those under 50 cm⁻¹ raised to that. The spread is that of the methods with dispersion. It isn't the whole error, since tunnelling, other paths, anharmonic motion and the other atoms' entropy are left out. None is given where a barrier is too low for the theory, or from a molecule that the method binds by under 3kT. They haven't been checked against measurements, and aren't rates of growth or etching.", "tables": [{"of": "From the gas over the saddle. It's for a free site and an ideal gas at 1 Torr, and holds while adsorbed molecules mostly desorb again. None is given where they would mostly fill the site.", "rates": [{"celsius": 400, "log10_per_second": {"r²SCAN+rVV10": 3.8, "CCSD(T) on a cluster": 2.3, "HSE06-D3(BJ)": 4.0, "rev-vdW-DF2": 2.5, "RPBE": -0.7, "ωB97M-V": 1.5}, "spread_in_decades": 2.5}, {"celsius": 600, "log10_per_second": {"r²SCAN+rVV10": 3.5, "CCSD(T) on a cluster": 2.4, "HSE06-D3(BJ)": 3.6, "rev-vdW-DF2": 2.5, "RPBE": 0.1, "ωB97M-V": 1.7}, "spread_in_decades": 1.9}, {"celsius": 800, "log10_per_second": {"r²SCAN+rVV10": 3.4, "CCSD(T) on a cluster": 2.4, "HSE06-D3(BJ)": 3.5, "rev-vdW-DF2": 2.6, "RPBE": 0.6, "ωB97M-V": 1.9}, "spread_in_decades": 1.6}, {"celsius": 1000, "log10_per_second": {"r²SCAN+rVV10": 3.3, "CCSD(T) on a cluster": 2.5, "HSE06-D3(BJ)": 3.4, "rev-vdW-DF2": 2.6, "RPBE": 0.9, "ωB97M-V": 2.1}, "spread_in_decades": 1.3}]}, {"of": "From the path's start over the saddle. The molecule can desorb instead, so this doesn't rank gases by how readily they react.", "rates": [{"celsius": 400, "log10_per_second": {"r²SCAN+rVV10": 7.3, "CCSD(T) on a cluster": 6.0, "HSE06-D3(BJ)": 6.6, "rev-vdW-DF2": 6.9, "RPBE": 7.0, "ωB97M-V": 5.0}, "spread_in_decades": 2.3}, {"celsius": 600, "log10_per_second": {"r²SCAN+rVV10": 8.4, "CCSD(T) on a cluster": 7.5, "HSE06-D3(BJ)": 7.9, "rev-vdW-DF2": 8.2, "RPBE": 8.2, "ωB97M-V": 6.6}, "spread_in_decades": 1.8}, {"celsius": 800, "log10_per_second": {"r²SCAN+rVV10": 9.2, "CCSD(T) on a cluster": 8.4, "HSE06-D3(BJ)": 8.7, "rev-vdW-DF2": 8.9, "RPBE": 8.9, "ωB97M-V": 7.7}, "spread_in_decades": 1.5}, {"celsius": 1000, "log10_per_second": {"r²SCAN+rVV10": 9.7, "CCSD(T) on a cluster": 9.0, "HSE06-D3(BJ)": 9.3, "rev-vdW-DF2": 9.5, "RPBE": 9.5, "ωB97M-V": 8.4}, "spread_in_decades": 1.3}]}, {"of": "Backwards from the path's end over the saddle.", "rates": [{"celsius": 400, "log10_per_second": {"r²SCAN+rVV10": 1.0, "CCSD(T) on a cluster": -0.9, "HSE06-D3(BJ)": 0.6, "rev-vdW-DF2": 2.0, "RPBE": 1.7, "ωB97M-V": -2.0}, "spread_in_decades": 4.0}, {"celsius": 600, "log10_per_second": {"r²SCAN+rVV10": 3.7, "CCSD(T) on a cluster": 2.2, "HSE06-D3(BJ)": 3.4, "rev-vdW-DF2": 4.5, "RPBE": 4.2, "ωB97M-V": 1.4}, "spread_in_decades": 3.1}, {"celsius": 800, "log10_per_second": {"r²SCAN+rVV10": 5.4, "CCSD(T) on a cluster": 4.2, "HSE06-D3(BJ)": 5.1, "rev-vdW-DF2": 6.0, "RPBE": 5.8, "ωB97M-V": 3.5}, "spread_in_decades": 2.5}, {"celsius": 1000, "log10_per_second": {"r²SCAN+rVV10": 6.5, "CCSD(T) on a cluster": 5.5, "HSE06-D3(BJ)": 6.3, "rev-vdW-DF2": 7.1, "RPBE": 6.9, "ωB97M-V": 5.0}, "spread_in_decades": 2.1}]}]}, "states": {"about": "All of these are r²SCAN+rVV10's, unless a key names another method. An atom's number is its place in the cell, and a bonded neighbour is any atom within about 1.3 times the sum of the covalent radii, which at a saddle can be a mere contact. Energies count from the surface before the step, with any arriving gas far away. An imaginary wavenumber is from DFT's curvature along a direction that the optimiser's model gave, so its size is a lower limit. Stiff vibrations are the harmonic ones above 1300 cm⁻¹, of the atoms around the reacting bonds alone. Bader's charges are left out where their basins were doubtful, and on a slab with covalent bonds between like atoms, where their signs can mislead. Löwdin's are on another scale, and are too positive by the electrons that their orbitals miss, as their mean shows. A slab's gap and edges are those of the whole thin slab at its k-points, surface states and underside included, so they aren't the material's own. Those points omit Γ, so they can overstate even the slab's gap, and serve only to compare states. Where a molecule has no bound empty level, its LUMO is a state of its box. The dipole is the whole cell's, and is positive where its positive end is on top.", "in_order": [{"state": "the surface before the step", "is": "a minimum", "bonded_neighbours_Å": {"Ge11": "Si23 2.38, Si27 2.38, Ge12 2.48", "Ge12": "Si24 2.47, Si28 2.47, Ge11 2.48"}, "loewdin_charges_e": {"Ge11": 0.19, "Ge12": -0.16, "mean of all atoms": 0.04}, "gap_eV": {"r²SCAN+rVV10": 1.22, "HSE06-D3(BJ)": 1.64}, "band_edges_from_the_vacuum_eV": {"r²SCAN+rVV10": {"highest_filled": -5.28, "lowest_empty": -4.06}, "HSE06-D3(BJ)": {"highest_filled": -5.48, "lowest_empty": -3.83}}, "dipole_e_Å": 0.16}, {"state": "the arriving gas", "is": "a molecule of PH₃", "lengths_Å": {"P159–H160": 1.42}, "stiff_vibrations_per_cm": [2395, 2403, 2405], "bonded_neighbours_Å": {"P159": "H160 1.42, H161 1.42, H162 1.42", "H160": "P159 1.42"}, "loewdin_charges_e": {"P159": 0.06, "H160": 0.04, "mean of all atoms": 0.05}, "homo_lumo_gap_eV": {"r²SCAN+rVV10": 6.77, "HSE06-D3(BJ)": 6.92}}, {"state": "the path's start", "is": "a minimum", "energy_eV": -0.98, "lengths_Å": {"P159–Ge11": 2.39, "H160–Ge12": 4.26, "P159–H160": 1.41}, "stiff_vibrations_per_cm": [2419, 2456, 2466], "bonded_neighbours_Å": {"Ge11": "P159 2.39, Si27 2.40, Si23 2.40, Ge12 2.56", "Ge12": "Si28 2.47, Si24 2.47, Ge11 2.56", "P159": "H160 1.41, H162 1.41, H161 1.41, Ge11 2.39", "H160": "P159 1.41"}, "loewdin_charges_e": {"Ge11": 0.01, "Ge12": -0.21, "P159": 0.45, "H160": 0.08, "mean of all atoms": 0.04}, "gap_eV": {"r²SCAN+rVV10": 1.8, "HSE06-D3(BJ)": 2.21}, "dipole_e_Å": 0.68}, {"state": "the saddle", "is": "a saddle", "energy_eV": -0.24, "lengths_Å": {"P159–Ge11": 2.35, "H160–Ge12": 2.04, "P159–H160": 1.6}, "angles_deg": {"H160–P159–Ge11": 85, "P159–H160–Ge12": 119}, "imaginary_wavenumber_per_cm": 855, "stiff_vibrations_per_cm": [1407, 2275, 2458], "bonded_neighbours_Å": {"Ge11": "P159 2.35, Si27 2.37, Si23 2.38, Ge12 2.53", "Ge12": "Si24 2.42, Si28 2.42, Ge11 2.53", "P159": "H162 1.41, H161 1.43, H160 1.60, Ge11 2.35", "H160": "P159 1.60"}, "loewdin_charges_e": {"Ge11": 0.01, "Ge12": -0.19, "P159": 0.26, "H160": 0.07, "mean of all atoms": 0.04}, "gap_eV": {"r²SCAN+rVV10": 1.81, "HSE06-D3(BJ)": 2.19}, "dipole_e_Å": 0.51}, {"state": "the path's end", "is": "a minimum", "energy_eV": -1.84, "lengths_Å": {"P159–Ge11": 2.34, "H160–Ge12": 1.54, "P159–H160": 3.9}, "stiff_vibrations_per_cm": [2059, 2363, 2375], "bonded_neighbours_Å": {"Ge11": "P159 2.34, Si23 2.40, Si27 2.40, Ge12 2.50", "Ge12": "H160 1.54, Si24 2.39, Si28 2.39, Ge11 2.50", "P159": "H162 1.42, H161 1.42, Ge11 2.34", "H160": "Ge12 1.54"}, "loewdin_charges_e": {"Ge11": 0.05, "Ge12": 0.05, "P159": 0.01, "H160": -0.01, "mean of all atoms": 0.04}, "gap_eV": {"r²SCAN+rVV10": 1.99, "HSE06-D3(BJ)": 2.44}, "dipole_e_Å": 0.16}]}, "structures": {"about": "Positions in Å of the reacting groups and the atoms that hold them, with the vacuum along +z. The slab is periodic in its plane, so two bonded atoms may be printed a cell apart. The minima and saddles are r²SCAN+rVV10's.", "the path's start": "Ge11 8.61 7.69 14.83; Ge12 11.09 7.69 15.43; Si23 7.79 5.71 13.73; Si24 11.42 5.84 13.82; Si27 7.79 9.66 13.73; Si28 11.42 9.53 13.82; P159 7.41 7.70 16.90; H160 7.70 6.63 17.77; H161 6.00 7.66 16.87; H162 7.64 8.80 17.74", "the saddle": "Ge11 8.47 7.69 14.84; Ge12 10.97 7.69 15.22; Si23 7.78 5.69 13.75; Si24 11.43 5.78 13.79; Si27 7.77 9.68 13.75; Si28 11.44 9.59 13.80; P159 8.52 7.62 17.19; H160 10.09 7.34 17.02; H161 7.44 7.23 18.03; H162 8.63 8.98 17.57", "the path's end": "Ge11 8.36 7.69 15.03; Ge12 10.85 7.68 15.03; Si23 7.79 5.74 13.76; Si24 11.43 5.74 13.77; Si27 7.79 9.64 13.76; Si28 11.43 9.63 13.77; P159 7.57 7.56 17.23; H160 11.40 7.69 16.46; H161 6.24 7.90 16.88; H162 7.91 8.91 17.53"}, "run_times": ["relaxations with the learned potential PET-MAD and D3(BJ) (158 atoms): 49 s on 8 vCPUs (AMD EPYC).", "search for the step's paths with the learned potential PET-MAD and D3(BJ) (162 atoms): 1,291 s on 16 vCPUs (Intel Xeon).", "r²SCAN+rVV10 relaxation in our DFT code, with the learned potential PET-MAD choosing the steps, 3 runs (158 to 162 atoms): 65 to 79 s each on 16 vCPUs (AMD EPYC).", "r²SCAN+rVV10 single point in our DFT code, with a search for lower electronic states, 6 runs (158 to 162 atoms): 92 to 167 s each on 16 vCPUs (AMD EPYC).", "r²SCAN+rVV10 relaxation of a molecule in our DFT code, with the learned potential PET-MAD choosing the steps, 2 runs (4 atoms): 12 to 22 s each on 8 vCPUs (AMD EPYC).", "r²SCAN+rVV10 single point of a molecule in our DFT code, with a search for lower electronic states (4 atoms): 16 s on 8 vCPUs (AMD EPYC).", "r²SCAN+rVV10 search for saddles and their ends in our DFT code, with the learned potential PET-MAD choosing the steps (162 atoms): 1,072 s on 16 vCPUs (AMD EPYC).", "rev-vdW-DF2 single point of a molecule in our DFT code, with a search for lower electronic states (4 atoms): 9 s on 8 vCPUs (AMD EPYC).", "RPBE single point of a molecule in our DFT code, with a search for lower electronic states (4 atoms): 6 s on 8 vCPUs (AMD EPYC).", "HSE06-D3(BJ) single point of a molecule in our DFT code, with a search for lower electronic states (4 atoms): 10 s on 8 vCPUs (AMD EPYC).", "ωB97M-V single point of a molecule in our DFT code, with a search for lower electronic states (4 atoms): 29 s on 8 vCPUs (AMD EPYC).", "rev-vdW-DF2 single point in our DFT code, with a search for lower electronic states (158 atoms): 64 s on 16 vCPUs (AMD EPYC).", "RPBE single point in our DFT code, with a search for lower electronic states (158 atoms): 59 s on 16 vCPUs (AMD EPYC).", "HSE06-D3(BJ) single point in our DFT code, with a search for lower electronic states (158 atoms): 24 s on one H200.", "ωB97M-V single point in our DFT code, with a search for lower electronic states (158 atoms): 78 s on one H200.", "rev-vdW-DF2 single points on 3 structures in our DFT code, with a search for lower electronic states (162 atoms): 341 s on 16 vCPUs (Intel Xeon).", "RPBE single points on 3 structures in our DFT code, with a search for lower electronic states (162 atoms): 287 s on 16 vCPUs (Intel Xeon).", "HSE06-D3(BJ) single points on 3 structures in our DFT code, with a search for lower electronic states (162 atoms): 88 s on one H200.", "ωB97M-V single points on 3 structures in our DFT code, with a search for lower electronic states (162 atoms): 208 s on one H200.", "r²SCAN+rVV10 force constants by finite differences in our DFT code, 4 runs (158 to 162 atoms): 391 to 1,261 s each on 16 vCPUs (AMD EPYC, Intel Xeon).", "r²SCAN+rVV10 force constants by finite differences in our DFT code (4 atoms): 36 s on 8 vCPUs (AMD EPYC).", "single points of a molecule or a capped cluster in HSE06-D3(BJ), ωB97M-V, r²SCAN+rVV10, in a triple-zeta basis, in our DFT code, 5 runs (4 to 25 atoms): 3 to 57 s each on 8 vCPUs (AMD EPYC).", "CCSD(T) of a molecule or a capped cluster in a triple-zeta basis, with MP2 in a quadruple-zeta one, in our DFT code, 4 runs (21 to 25 atoms): 73 to 238 s each on 32 vCPUs (AMD EPYC).", "CCSD(T) of a molecule or a capped cluster in a triple-zeta basis, with MP2 in a quadruple-zeta one, in our DFT code (4 atoms): 3 s on 8 vCPUs (AMD EPYC)."]}